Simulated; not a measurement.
{"formula": "KInP2S7", "space_group": "C2", "property": "spontaneous polarisation and its reversal", "method": {"name": "r²SCAN, by the Berry phase along a path from a relaxed non-polar structure, at 0 K", "program": "The DFT code, with our own scripts for that structure, the path, the branch and the barrier", "known_error": "The error of these figures isn't known, since our tests against measurement counted no such run."}, "notes": ["Of five far references that were found, DFT was given only the two that a learned potential, PET-OMat, chose after relaxing each itself. No value here is the potential's.", "References were sought only in the crystal's primitive cell. An antipolar order that needs a larger cell wasn't tried, and could lie far lower, even below the crystal.", "The search can miss a real ferroelectric, as in our tests it did NaNO₂, which reverses by turning its groups.", "The remaining notes are on the crystal's structure and ground state.", "The gap in r²SCAN is typically 20 to 30% too narrow, by our tests."], "caution": "Some of these results are doubtful; see the notes after them.", "values": {"spontaneous_polarisation_μC_per_cm2": null, "switching_barrier_upper_bound_meV_per_atom": null, "polar_well_depth_upper_bound_meV_per_atom": null, "ideal_switching_field_upper_bound_MV_per_cm": null}, "structure": {"cell": {"a": 8.796, "b": 10.097, "c": 6.415, "beta": 98.08}, "sites": [["K", "2a", 0, 0, 0], ["In", "2b", 0, 0.5846, 0.5], ["P", "4c", 0.2003, 0.2471, 0.586], ["S", "2b", 0, 0.1257, 0.5], ["S", "4c", 0.1493, 0.4095, 0.748], ["S", "4c", 0.1726, 0.6248, 0.2072], ["S", "4c", 0.197, 0.772, 0.6721]], "relaxed_in": "r²SCAN", "starting_structure": "a measured one from the Crystallography Open Database"}, "ground_state": {"method": "r²SCAN", "program": "dft", "energy_above_hull_meV_per_atom": 0, "magnetic_order": "none"}, "notes_on_the_results": {"notes": ["This run failed a check, so its figures are only in these notes, as calculated, and aren't given as values. The route that was found is so long and so high that it says little of the crystal's own polarisation.", "The polarisation came out as 16.4 μC/cm², along −b. The polarisation is the change from the reference, a non-polar structure halfway to the reversed crystal, on the one branch that the Berry phase follows over 10 points of a path from there to the crystal, which are interpolated and not relaxed. It is the charge that this route carries, and one that moves other atoms, or turns whole molecules, can give another size or the opposite sign.", "Relaxed with its symmetry held, the reference has space group P-4m2, and came out 368 meV per atom above the crystal.", "With its own axes and origin, it has a = 6.707 Å and c = 6.313 Å, with K at 1a (0, 0, 0), In at 1c (0.5, 0.5, 0.5), P at 2g (0, 0.5, 0.432), S at 1d (0, 0, 0.5), S at 2g (0, 0.5, 0.7359) and S at 4k (0.2345, 0.5, 0.2325).", "From the reference to the crystal, the crystal's sites move along the polarisation by K +0.34, In −0.51, P +0.37, S1 −0.93, S2 −0.08, S3 +0.42 and S4 +0.12 Å, measured from the mean of the S atoms.", "Barrier to reversal: 368 meV per atom, since the reference is the top of the path. Another route could be easier.", "No switching field is given, since the polarisation, as interpolated over 8 even steps, grows only slowly along part of the path, or falls there.", "The path has a gap at every point that was calculated, and the reference's is 0.20 eV.", "Another reference, in space group C222, lies 508 meV per atom above the crystal. It gives no polarisation, since it has no gap, or one under 0.15 eV, in r²SCAN (whose gaps are usually too narrow).", "The search found only far references, which take a large shear, or a shift of over 1.2 Å for some atom or 0.56 Å as a root mean square. A real crystal may well not switch by so long a route.", "A path with a barrier of over 300 meV per atom doesn't show that a field could reverse the crystal."]}, "run_times": {"this_property": ["The learned potential PET-OMat, screening of polarisation-switching paths (11 atoms, 5 paths): 22 s on 4 vCPUs (AMD EPYC).", "r²SCAN relaxation, 2 runs (11 atoms, 36 k-points): 13 s (9 steps) and 13 s (10 steps) on 4 vCPUs (AMD EPYC).", "r²SCAN relaxation, 3 runs (11 atoms): from 5 s (72 k-points, 4 steps) to 7 s (144 k-points, 6 steps) on 16 vCPUs (AMD EPYC), summing to 18 s.", "r²SCAN single point (11 atoms, 360 k-points): 6 s on 16 vCPUs (AMD EPYC).", "r²SCAN single point with band energies (11 atoms, 96 k-points, bands at 76 k-points): 5 s on 16 vCPUs (AMD EPYC).", "r²SCAN single point with band energies (11 atoms, 96 k-points, bands at 9 k-points): 8 s on 4 vCPUs (AMD EPYC).", "r²SCAN single point with Berry-phase polarisation, 10 runs (11 atoms, 7×7×7 k-mesh): 5 to 44 s each on 16 vCPUs, summing to 2.2 min.", "Together these used 47 vCPU-minutes."]}}